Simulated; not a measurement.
{"material": "amorphous Ca₀.₇Ta₀.₃O₁.₄₅ on GaN", "family": "amorphous insulators on GaN and silicon carbide", "design": {"channel": "GaN", "host": "Ca", "guest": "Ta", "share": 0.3, "nitrogen": 0}, "what": "one periodic stack of amorphous Ca₀.₇Ta₀.₃O₁.₄₅ and GaN(0001), with two interfaces", "formula": "Ca32Ga120Ta14H18N120O76", "method": "Quenched from the melt with the learned potential PET-MAD, and partly relaxed in r²SCAN with the channel's inner planes held. The barriers use this stack's line-up, HSE06 edges for the channel, and dielectric-dependent PBE0 edges for the vibrating glass. The channel is two mirrored halves, whose backs are capped with hydrogen and face each other across a gap.", "check_against_measurements": {"summary": "Barriers for holes were compared with 18 photoemission values from three groups, mostly of simple oxides on GaN. A change of insulator within one group's values was 0.63 eV off, against 1.03 eV for predicting no change, but among the metal oxides alone it was hardly better than predicting no change. Barriers for electrons failed the same check (1.6 eV off, no better than no change), and oxynitrides, the interface's own dipole and the other properties are unchecked.", "properties": {"barrier for holes": {"bar": "missed, with an error in a change of 0.63 eV, where 0.5 was allowed and predicting no change gives 1.03", "least_change_taken_as_resolved": "0.65 eV"}}, "failed": {"barrier for electrons": "an error in a change of 1.63 eV, against a bar of 0.50 and 1.60 for predicting no change"}}, "known_limit": "Against 12 measured cases on GaN and SiC, ten of this method's conduction edges were within about 0.8 eV, as often high as low. MgO's was about 3 eV too low, and that of an oxide of Al and Ti 1.5 eV too high. So a change in the barrier for electrons between insulators was no better than predicting none.", "caveats": ["By our own rule, a cell is partly crystallised if its cations' strongest Bragg peak is over half a perfect crystal's. Glassy ones have 0.15 to 0.4 of it, and some lie between.", "The hybrid's gaps of these glasses can miss those of real films by about 2 eV either way. Silica's is 9.9 eV against a measured 8.9 (Afanas'ev and Stesmans, 2000), and MgO's barriers on GaN are 2.3 eV for holes and 0.1 for electrons, against a measured 1.2 and 2.8 (Supardan and colleagues, 2019)."], "quench_ps": 13.8, "partly_crystallised": false, "strongest_bragg_peak_of_the_cations": 0.241, "barriers_ev": {"electrons": 1.851, "holes": 0.926}, "r2scan_gap_at_one_k_point_ev": 2.22, "largest_force_left_ev_angstrom": 0.105, "structure_from_learned_potential": {"lattice_angstrom": [[9.567, 5.524, 0.0], [-9.567, 5.524, 0.0], [0.0, 0.0, 50.467]], "sites_fractional": [["Ga", 0.0007, 0.5018, 0.5471], ["Ga", 0.162, 0.8336, 0.5559], ["Ga", 0.9925, 0.9957, 0.5582], ["Ga", 0.1678, 0.3318, 0.558], ["Ga", 0.3244, 0.6584, 0.558], ["Ga", 0.3324, 0.1674, 0.5538], ["Ga", 0.4984, 0.4984, 0.5571], ["Ga", 0.6623, 0.8314, 0.5588], ["Ga", 0.4999, 0.0005, 0.5562], ["Ga", 0.6681, 0.3361, 0.5537], ["Ga", 0.8379, 0.6696, 0.555], ["Ga", 0.8308, 0.1669, 0.5588], ["N", 0.1663, 0.6699, 0.542], ["N", 0.3323, 0.9985, 0.5435], ["N", 0.1625, 0.1636, 0.544], ["N", 0.3311, 0.4978, 0.5435], ["N", 0.4933, 0.8296, 0.5451], ["N", 0.4999, 0.3337, 0.5423], ["N", 0.6675, 0.667, 0.5441], ["N", 0.8284, 0.0004, 0.5444], ["N", 0.6659, 0.1661, 0.5434], ["N", 0.8328, 0.5005, 0.5416], ["N", 1.0, 0.8365, 0.5425], ["N", 0.9998, 0.3326, 0.5438], ["Ga", 0.1697, 0.6697, 0.5034], ["Ga", 0.3337, 0.9998, 0.5046], ["Ga", 0.1651, 0.1657, 0.5051], ["Ga", 0.333, 0.4996, 0.5052], ["Ga", 0.4997, 0.8326, 0.5056], ["Ga", 0.4995, 0.3341, 0.5041], ["Ga", 0.6662, 0.6672, 0.5053], ["Ga", 0.8324, 0.9994, 0.5057], ["Ga", 0.667, 0.1658, 0.5047], ["Ga", 0.8314, 0.5005, 0.5029], ["Ga", 0.0002, 0.8347, 0.5044], ["Ga", 0.0, 0.33, 0.5042], ["N", 0.0, 0.5, 0.4918], ["N", 0.1667, 0.8333, 0.4918], ["N", 0.0, 0.0, 0.4918], ["N", 0.1667, 0.3333, 0.4918], ["N", 0.3333, 0.6667, 0.4918], ["N", 0.3333, 0.1667, 0.4918], ["N", 0.5, 0.5, 0.4918], ["N", 0.6667, 0.8333, 0.4918], ["N", 0.5, 0.0, 0.4918], ["N", 0.6667, 0.3333, 0.4918], ["N", 0.8333, 0.6667, 0.4918], ["N", 0.8333, 0.1667, 0.4918], ["Ga", 0.0, 0.5, 0.453], ["Ga", 0.1667, 0.8333, 0.453], ["Ga", 0.0, 0.0, 0.453], ["Ga", 0.1667, 0.3333, 0.453], ["Ga", 0.3333, 0.6667, 0.453], ["Ga", 0.3333, 0.1667, 0.453], ["Ga", 0.5, 0.5, 0.453], ["Ga", 0.6667, 0.8333, 0.453], ["Ga", 0.5, 0.0, 0.453], ["Ga", 0.6667, 0.3333, 0.453], ["Ga", 0.8333, 0.6667, 0.453], ["Ga", 0.8333, 0.1667, 0.453], ["N", 0.1667, 0.6667, 0.4403], ["N", 0.3333, 1.0, 0.4403], ["N", 0.1667, 0.1667, 0.4403], ["N", 0.3333, 0.5, 0.4403], ["N", 0.5, 0.8333, 0.4403], ["N", 0.5, 0.3333, 0.4403], ["N", 0.6667, 0.6667, 0.4403], ["N", 0.8333, 1.0, 0.4403], ["N", 0.6667, 0.1667, 0.4403], ["N", 0.8333, 0.5, 0.4403], ["N", 0.0, 0.8333, 0.4403], ["N", 1.0, 0.3333, 0.4403], ["Ga", 0.1667, 0.6667, 0.4016], ["Ga", 0.3333, 1.0, 0.4016], ["Ga", 0.1667, 0.1667, 0.4016], ["Ga", 0.3333, 0.5, 0.4016], ["Ga", 0.5, 0.8333, 0.4016], ["Ga", 0.5, 0.3333, 0.4016], ["Ga", 0.6667, 0.6667, 0.4016], ["Ga", 0.8333, 1.0, 0.4016], ["Ga", 0.6667, 0.1667, 0.4016], ["Ga", 0.8333, 0.5, 0.4016], ["Ga", 0.0, 0.8333, 0.4016], ["Ga", 1.0, 0.3333, 0.4016], ["N", 0.0, 0.5, 0.3889], ["N", 0.1667, 0.8333, 0.3889], ["N", 0.0, 0.0, 0.3889], ["N", 0.1667, 0.3333, 0.3889], ["N", 0.3333, 0.6667, 0.3889], ["N", 0.3333, 0.1667, 0.3889], ["N", 0.5, 0.5, 0.3889], ["N", 0.6667, 0.8333, 0.3889], ["N", 0.5, 0.0, 0.3889], ["N", 0.6667, 0.3333, 0.3889], ["N", 0.8333, 0.6667, 0.3889], ["N", 0.8333, 0.1667, 0.3889], ["Ga", 0.0, 0.5, 0.3501], ["Ga", 0.1667, 0.8333, 0.3501], ["Ga", 0.0, 0.0, 0.3501], ["Ga", 0.1667, 0.3333, 0.3501], ["Ga", 0.3333, 0.6667, 0.3501], ["Ga", 0.3333, 0.1667, 0.3501], ["Ga", 0.5, 0.5, 0.3501], ["Ga", 0.6667, 0.8333, 0.3501], ["Ga", 0.5, 0.0, 0.3501], ["Ga", 0.6667, 0.3333, 0.3501], ["Ga", 0.8333, 0.6667, 0.3501], ["Ga", 0.8333, 0.1667, 0.3501], ["N", 0.1667, 0.6667, 0.3374], ["N", 0.3333, 1.0, 0.3374], ["N", 0.1667, 0.1667, 0.3374], ["N", 0.3333, 0.5, 0.3374], ["N", 0.5, 0.8333, 0.3374], ["N", 0.5, 0.3333, 0.3374], ["N", 0.6667, 0.6667, 0.3374], ["N", 0.8333, 1.0, 0.3374], ["N", 0.6667, 0.1667, 0.3374], ["N", 0.8333, 0.5, 0.3374], ["N", 0.0, 0.8333, 0.3374], ["N", 1.0, 0.3333, 0.3374], ["H", 0.3333, 1.0, 0.3172], ["H", 0.1667, 0.1667, 0.3172], ["H", 0.3333, 0.5, 0.3172], ["H", 0.5, 0.8333, 0.3172], ["H", 0.6667, 0.6667, 0.3172], ["H", 0.6667, 0.1667, 0.3172], ["H", 0.8333, 0.5, 0.3172], ["H", 0.0, 0.8333, 0.3172], ["H", 1.0, 0.3333, 0.3172], ["Ga", 0.9922, 0.4997, 0.9998], ["Ga", 0.1692, 0.8289, 0.9995], ["Ga", 0.9997, 0.9979, 0.9998], ["Ga", 0.1729, 0.3383, 0.9982], ["Ga", 0.3355, 0.6635, 0.9989], ["Ga", 0.3308, 0.1636, 0.0068], ["Ga", 0.5136, 0.5028, 0.9991], ["Ga", 0.663, 0.8353, 0.9983], ["Ga", 0.5022, 0.9995, 0.9968], ["Ga", 0.6688, 0.3324, 0.007], ["Ga", 0.8359, 0.6773, 0.0007], ["Ga", 0.8462, 0.1716, 0.9968], ["N", 0.1655, 0.6633, 0.0122], ["N", 0.3347, 0.9979, 0.012], ["N", 0.1656, 0.1672, 0.0126], ["N", 0.3429, 0.4996, 0.0122], ["N", 0.497, 0.8347, 0.0125], ["N", 0.4994, 0.3291, 0.0139], ["N", 0.6695, 0.6733, 0.0132], ["N", 0.8349, 0.0005, 0.0119], ["N", 0.6724, 0.166, 0.0114], ["N", 0.8287, 0.5054, 0.0139], ["N", 0.0079, 0.8365, 0.0132], ["N", 0.0053, 0.3382, 0.0123], ["Ga", 0.167, 0.6659, 0.0509], ["Ga", 0.3338, 0.9973, 0.0517], ["Ga", 0.1641, 0.167, 0.0519], ["Ga", 0.3344, 0.5002, 0.0507], ["Ga", 0.4996, 0.8327, 0.0507], ["Ga", 0.5, 0.3349, 0.0531], ["Ga", 0.667, 0.6683, 0.0513], ["Ga", 0.8327, 0.9995, 0.0506], ["Ga", 0.6677, 0.1636, 0.0512], ["Ga", 0.835, 0.5028, 0.0525], ["Ga", 0.0015, 0.8341, 0.0515], ["Ga", 0.0005, 0.3336, 0.0507], ["N", 0.0, 0.5, 0.0641], ["N", 0.1667, 0.8333, 0.0641], ["N", 0.0, 0.0, 0.0641], ["N", 0.1667, 0.3333, 0.0641], ["N", 0.3333, 0.6667, 0.0641], ["N", 0.3333, 0.1667, 0.0641], ["N", 0.5, 0.5, 0.0641], ["N", 0.6667, 0.8333, 0.0641], ["N", 0.5, 0.0, 0.0641], ["N", 0.6667, 0.3333, 0.0641], ["N", 0.8333, 0.6667, 0.0641], ["N", 0.8333, 0.1667, 0.0641], ["Ga", 0.0, 0.5, 0.1029], ["Ga", 0.1667, 0.8333, 0.1029], ["Ga", 0.0, 0.0, 0.1029], ["Ga", 0.1667, 0.3333, 0.1029], ["Ga", 0.3333, 0.6667, 0.1029], ["Ga", 0.3333, 0.1667, 0.1029], ["Ga", 0.5, 0.5, 0.1029], ["Ga", 0.6667, 0.8333, 0.1029], ["Ga", 0.5, 0.0, 0.1029], ["Ga", 0.6667, 0.3333, 0.1029], ["Ga", 0.8333, 0.6667, 0.1029], ["Ga", 0.8333, 0.1667, 0.1029], ["N", 0.1667, 0.6667, 0.1156], ["N", 0.3333, 1.0, 0.1156], ["N", 0.1667, 0.1667, 0.1156], ["N", 0.3333, 0.5, 0.1156], ["N", 0.5, 0.8333, 0.1156], ["N", 0.5, 0.3333, 0.1156], ["N", 0.6667, 0.6667, 0.1156], ["N", 0.8333, 1.0, 0.1156], ["N", 0.6667, 0.1667, 0.1156], ["N", 0.8333, 0.5, 0.1156], ["N", 0.0, 0.8333, 0.1156], ["N", 1.0, 0.3333, 0.1156], ["Ga", 0.1667, 0.6667, 0.1544], ["Ga", 0.3333, 1.0, 0.1544], ["Ga", 0.1667, 0.1667, 0.1544], ["Ga", 0.3333, 0.5, 0.1544], ["Ga", 0.5, 0.8333, 0.1544], ["Ga", 0.5, 0.3333, 0.1544], ["Ga", 0.6667, 0.6667, 0.1544], ["Ga", 0.8333, 1.0, 0.1544], ["Ga", 0.6667, 0.1667, 0.1544], ["Ga", 0.8333, 0.5, 0.1544], ["Ga", 0.0, 0.8333, 0.1544], ["Ga", 1.0, 0.3333, 0.1544], ["N", 0.0, 0.5, 0.1671], ["N", 0.1667, 0.8333, 0.1671], ["N", 0.0, 0.0, 0.1671], ["N", 0.1667, 0.3333, 0.1671], ["N", 0.3333, 0.6667, 0.1671], ["N", 0.3333, 0.1667, 0.1671], ["N", 0.5, 0.5, 0.1671], ["N", 0.6667, 0.8333, 0.1671], ["N", 0.5, 0.0, 0.1671], ["N", 0.6667, 0.3333, 0.1671], ["N", 0.8333, 0.6667, 0.1671], ["N", 0.8333, 0.1667, 0.1671], ["Ga", 0.0, 0.5, 0.2059], ["Ga", 0.1667, 0.8333, 0.2059], ["Ga", 0.0, 0.0, 0.2059], ["Ga", 0.1667, 0.3333, 0.2059], ["Ga", 0.3333, 0.6667, 0.2059], ["Ga", 0.3333, 0.1667, 0.2059], ["Ga", 0.5, 0.5, 0.2059], ["Ga", 0.6667, 0.8333, 0.2059], ["Ga", 0.5, 0.0, 0.2059], ["Ga", 0.6667, 0.3333, 0.2059], ["Ga", 0.8333, 0.6667, 0.2059], ["Ga", 0.8333, 0.1667, 0.2059], ["N", 0.1667, 0.6667, 0.2185], ["N", 0.3333, 1.0, 0.2185], ["N", 0.1667, 0.1667, 0.2185], ["N", 0.3333, 0.5, 0.2185], ["N", 0.5, 0.8333, 0.2185], ["N", 0.5, 0.3333, 0.2185], ["N", 0.6667, 0.6667, 0.2185], ["N", 0.8333, 1.0, 0.2185], ["N", 0.6667, 0.1667, 0.2185], ["N", 0.8333, 0.5, 0.2185], ["N", 0.0, 0.8333, 0.2185], ["N", 1.0, 0.3333, 0.2185], ["H", 0.3333, 1.0, 0.2387], ["H", 0.1667, 0.1667, 0.2387], ["H", 0.3333, 0.5, 0.2387], ["H", 0.5, 0.8333, 0.2387], ["H", 0.6667, 0.6667, 0.2387], ["H", 0.6667, 0.1667, 0.2387], ["H", 0.8333, 0.5, 0.2387], ["H", 0.0, 0.8333, 0.2387], ["H", 1.0, 0.3333, 0.2387], ["O", 0.6524, 0.8246, 0.5948], ["Ta", 0.5428, 0.719, 0.6658], ["O", 0.7171, 0.3839, 0.9036], ["O", 0.3707, 0.7348, 0.76], ["O", 0.8723, 0.1747, 0.9616], ["O", 0.9593, 0.0927, 0.7937], ["Ca", 0.3412, 0.8238, 0.6153], ["O", 0.498, 0.492, 0.5926], ["O", 0.275, 0.3345, 0.9107], ["O", 0.4968, 0.006, 0.9612], ["Ca", 0.8545, 0.3149, 0.8819], ["O", 0.5522, 0.8976, 0.9003], ["Ca", 0.6936, 0.7127, 0.8292], ["O", 0.1048, 0.4124, 0.7418], ["O", 0.5497, 0.2862, 0.7681], ["Ca", 0.9998, 0.6624, 0.7906], ["Ca", 0.687, 0.6568, 0.6112], ["O", 0.5038, 0.0281, 0.5947], ["Ca", 0.2638, 0.1515, 0.8854], ["Ca", 0.461, 0.8379, 0.7996], ["Ca", 0.3699, 0.7418, 0.8699], ["O", 0.0204, 0.1089, 0.6524], ["O", 0.0512, 0.4618, 0.8625], ["O", 0.958, 0.5113, 0.6987], ["O", 0.5893, 0.5626, 0.9105], ["O", 0.1672, 0.8172, 0.6432], ["O", 0.3878, 0.7071, 0.6485], ["O", 0.8337, 0.7239, 0.7012], ["O", 0.2533, 0.6735, 0.7083], ["Ca", 0.8072, 0.5562, 0.7313], ["Ta", 0.2702, 0.785, 0.737], ["O", 0.6407, 0.8354, 0.9628], ["O", 0.8395, 0.1914, 0.5945], ["O", 0.8149, 0.9618, 0.9108], ["Ta", 0.2256, 0.9374, 0.8328], ["O", 0.0159, 0.3292, 0.9093], ["Ca", 0.1022, 0.4742, 0.9448], ["Ca", 0.7258, 0.7568, 0.9342], ["Ca", 0.7706, 0.5031, 0.9448], ["O", 0.2671, 0.3518, 0.6966], ["O", 0.8622, 0.717, 0.9649], ["O", 0.879, 0.7483, 0.641], ["Ca", 0.0092, 0.3946, 0.6099], ["O", 0.1257, 0.9798, 0.9151], ["Ta", 0.7827, 0.0, 0.7781], ["O", 0.1729, 0.8233, 0.9611], ["O", 0.3754, 0.9722, 0.7281], ["O", 0.6754, 0.8197, 0.7909], ["Ca", 0.0337, 0.157, 0.9343], ["Ca", 0.3522, 0.5342, 0.7308], ["O", 0.8695, 0.6599, 0.5903], ["Ca", 0.9971, 0.1029, 0.838], ["Ta", 0.137, 0.2902, 0.6683], ["Ca", 0.1638, 0.1405, 0.6147], ["O", 0.6335, 0.3847, 0.7005], ["O", 0.8114, 0.9985, 0.7424], ["Ca", 0.3948, 0.496, 0.9416], ["O", 0.9795, 0.4603, 0.807], ["Ca", 0.7068, 0.7815, 0.7268], ["O", 0.2229, 0.1042, 0.8376], ["O", 0.2725, 0.6278, 0.5927], ["Ca", 0.8162, 0.0075, 0.6169], ["Ta", 0.1894, 0.4086, 0.8883], ["O", 0.0898, 0.7266, 0.7504], ["Ca", 0.5572, 0.1966, 0.7286], ["Ta", 0.9603, 0.368, 0.7181], ["Ta", 0.0093, 0.7279, 0.6197], ["Ta", 0.715, 0.9369, 0.8769], ["Ca", 0.1355, 0.2812, 0.7726], ["O", 0.2594, 0.8941, 0.8668], ["O", 0.5443, 0.4997, 0.8106], ["O", 0.3052, 0.5128, 0.8575], ["Ta", 0.132, 0.4929, 0.8285], ["O", 0.7559, 0.5924, 0.8612], ["O", 0.5182, 0.6998, 0.7017], ["O", 0.2684, 0.5907, 0.9084], ["O", 0.7904, 0.1128, 0.8623], ["Ta", 0.0401, 0.851, 0.9427], ["O", 0.4712, 0.3277, 0.8689], ["Ca", 0.6853, 0.0278, 0.9397], ["O", 0.7076, 0.8809, 0.6577], ["O", 0.1324, 0.2385, 0.8686], ["Ta", 0.5537, 0.4557, 0.7745], ["O", 0.1632, 0.3533, 0.8144], ["O", 0.9789, 0.98, 0.594], ["O", 0.3484, 0.9553, 0.807], ["O", 0.1566, 0.3216, 0.594], ["O", 0.6763, 0.0803, 0.7868], ["O", 0.6061, 0.5791, 0.7454], ["O", 0.3533, 0.1733, 0.5913], ["O", 0.1252, 0.4304, 0.65], ["Ta", 0.6296, 0.4664, 0.8852], ["O", 0.965, 0.5526, 0.6324], ["Ca", 0.3502, 0.3578, 0.8342], ["O", 0.316, 0.6391, 0.9634], ["Ca", 0.3698, 0.8137, 0.9366], ["O", 0.566, 0.4893, 0.9654], ["O", 0.0379, 0.803, 0.8267], ["O", 0.851, 0.893, 0.8593], ["O", 0.9715, 0.2474, 0.6938], ["O", 0.5169, 0.2244, 0.6421], ["Ca", 0.9147, 0.8986, 0.6728], ["Ca", 0.1558, 0.6361, 0.6684], ["Ca", 0.796, 0.5474, 0.6721], ["O", 0.5637, 0.5713, 0.6527], ["O", 0.9203, 0.7101, 0.9177], ["O", 0.1859, 0.3369, 0.9626], ["O", 0.7758, 0.5337, 0.7774], ["O", 0.2832, 0.3062, 0.6454], ["O", 0.9384, 0.4897, 0.9655], ["Ca", 0.456, 0.3479, 0.6739], ["O", 0.801, 0.3031, 0.7392], ["O", 0.2599, 0.6807, 0.8235], ["Ta", 0.5188, 0.1991, 0.6068], ["O", 0.0236, 0.99, 0.9633], ["Ca", 0.966, 0.7845, 0.8744], ["Ca", 0.3371, 0.496, 0.6177], ["Ca", 0.7573, 0.318, 0.7845], ["O", 0.3607, 0.3908, 0.766], ["O", 0.6723, 0.3445, 0.5907], ["O", 0.1576, 0.8201, 0.592], ["O", 0.5799, 0.8104, 0.8508]]}, "structure_after_r2scan": {"lattice_angstrom": [[9.567, 5.524, 0.0], [-9.567, 5.524, 0.0], [0.0, 0.0, 50.467]], "sites_fractional": [["Ga", 0.0018, 0.5022, 0.5474], ["Ga", 0.1638, 0.8337, 0.556], ["Ga", 0.9937, 0.9954, 0.558], ["Ga", 0.169, 0.3317, 0.5579], ["Ga", 0.3253, 0.6578, 0.5578], ["Ga", 0.3337, 0.1672, 0.5538], ["Ga", 0.5, 0.4985, 0.5571], ["Ga", 0.6637, 0.8311, 0.5587], ["Ga", 0.5009, 0.0001, 0.556], ["Ga", 0.6687, 0.3356, 0.5538], ["Ga", 0.8399, 0.6694, 0.5551], ["Ga", 0.8316, 0.1663, 0.5587], ["N", 0.1675, 0.6699, 0.5421], ["N", 0.3336, 0.9986, 0.5434], ["N", 0.1641, 0.1636, 0.544], ["N", 0.3326, 0.4975, 0.5435], ["N", 0.4947, 0.8295, 0.545], ["N", 0.501, 0.3335, 0.5423], ["N", 0.6696, 0.667, 0.5441], ["N", 0.8296, 0.0001, 0.5443], ["N", 0.667, 0.1661, 0.5434], ["N", 0.8334, 0.5, 0.5417], ["N", 0.0017, 0.8362, 0.5425], ["N", 0.0007, 0.3328, 0.5439], ["Ga", 0.1698, 0.6698, 0.5036], ["Ga", 0.3337, 0.9998, 0.5046], ["Ga", 0.1654, 0.1657, 0.5051], ["Ga", 0.3333, 0.4996, 0.5052], ["Ga", 0.4998, 0.8325, 0.5057], ["Ga", 0.4997, 0.3341, 0.5042], ["Ga", 0.6666, 0.6672, 0.5054], ["Ga", 0.8325, 0.9993, 0.5057], ["Ga", 0.667, 0.1658, 0.5048], ["Ga", 0.8315, 0.5004, 0.503], ["Ga", 0.0005, 0.8347, 0.5045], ["Ga", 0.0001, 0.3301, 0.5043], ["N", 0.0, 0.5, 0.4918], ["N", 0.1667, 0.8333, 0.4918], ["N", 0.0, 0.0, 0.4918], ["N", 0.1667, 0.3333, 0.4918], ["N", 0.3333, 0.6667, 0.4918], ["N", 0.3333, 0.1667, 0.4918], ["N", 0.5, 0.5, 0.4918], ["N", 0.6667, 0.8333, 0.4918], ["N", 0.5, 0.0, 0.4918], ["N", 0.6667, 0.3333, 0.4918], ["N", 0.8333, 0.6667, 0.4918], ["N", 0.8333, 0.1667, 0.4918], ["Ga", 0.0, 0.5, 0.453], ["Ga", 0.1667, 0.8333, 0.453], ["Ga", 0.0, 0.0, 0.453], ["Ga", 0.1667, 0.3333, 0.453], ["Ga", 0.3333, 0.6667, 0.453], ["Ga", 0.3333, 0.1667, 0.453], ["Ga", 0.5, 0.5, 0.453], ["Ga", 0.6667, 0.8333, 0.453], ["Ga", 0.5, 0.0, 0.453], ["Ga", 0.6667, 0.3333, 0.453], ["Ga", 0.8333, 0.6667, 0.453], ["Ga", 0.8333, 0.1667, 0.453], ["N", 0.1667, 0.6667, 0.4403], ["N", 0.3333, 1.0, 0.4403], ["N", 0.1667, 0.1667, 0.4403], ["N", 0.3333, 0.5, 0.4403], ["N", 0.5, 0.8333, 0.4403], ["N", 0.5, 0.3333, 0.4403], ["N", 0.6667, 0.6667, 0.4403], ["N", 0.8333, 1.0, 0.4403], ["N", 0.6667, 0.1667, 0.4403], ["N", 0.8333, 0.5, 0.4403], ["N", 0.0, 0.8333, 0.4403], ["N", 1.0, 0.3333, 0.4403], ["Ga", 0.1667, 0.6667, 0.4016], ["Ga", 0.3333, 1.0, 0.4016], ["Ga", 0.1667, 0.1667, 0.4016], ["Ga", 0.3333, 0.5, 0.4016], ["Ga", 0.5, 0.8333, 0.4016], ["Ga", 0.5, 0.3333, 0.4016], ["Ga", 0.6667, 0.6667, 0.4016], ["Ga", 0.8333, 1.0, 0.4016], ["Ga", 0.6667, 0.1667, 0.4016], ["Ga", 0.8333, 0.5, 0.4016], ["Ga", 0.0, 0.8333, 0.4016], ["Ga", 1.0, 0.3333, 0.4016], ["N", 0.0, 0.5, 0.3889], ["N", 0.1667, 0.8333, 0.3889], ["N", 0.0, 0.0, 0.3889], ["N", 0.1667, 0.3333, 0.3889], ["N", 0.3333, 0.6667, 0.3889], ["N", 0.3333, 0.1667, 0.3889], ["N", 0.5, 0.5, 0.3889], ["N", 0.6667, 0.8333, 0.3889], ["N", 0.5, 0.0, 0.3889], ["N", 0.6667, 0.3333, 0.3889], ["N", 0.8333, 0.6667, 0.3889], ["N", 0.8333, 0.1667, 0.3889], ["Ga", 0.0, 0.5, 0.3501], ["Ga", 0.1667, 0.8333, 0.3501], ["Ga", 0.0, 0.0, 0.3501], ["Ga", 0.1667, 0.3333, 0.3501], ["Ga", 0.3333, 0.6667, 0.3501], ["Ga", 0.3333, 0.1667, 0.3501], ["Ga", 0.5, 0.5, 0.3501], ["Ga", 0.6667, 0.8333, 0.3501], ["Ga", 0.5, 0.0, 0.3501], ["Ga", 0.6667, 0.3333, 0.3501], ["Ga", 0.8333, 0.6667, 0.3501], ["Ga", 0.8333, 0.1667, 0.3501], ["N", 0.1667, 0.6667, 0.3374], ["N", 0.3333, 1.0, 0.3374], ["N", 0.1667, 0.1667, 0.3374], ["N", 0.3333, 0.5, 0.3374], ["N", 0.5, 0.8333, 0.3374], ["N", 0.5, 0.3333, 0.3374], ["N", 0.6667, 0.6667, 0.3374], ["N", 0.8333, 1.0, 0.3374], ["N", 0.6667, 0.1667, 0.3374], ["N", 0.8333, 0.5, 0.3374], ["N", 0.0, 0.8333, 0.3374], ["N", 1.0, 0.3333, 0.3374], ["H", 0.3333, 1.0, 0.3172], ["H", 0.1667, 0.1667, 0.3172], ["H", 0.3333, 0.5, 0.3172], ["H", 0.5, 0.8333, 0.3172], ["H", 0.6667, 0.6667, 0.3172], ["H", 0.6667, 0.1667, 0.3172], ["H", 0.8333, 0.5, 0.3172], ["H", 0.0, 0.8333, 0.3172], ["H", 1.0, 0.3333, 0.3172], ["Ga", 0.9899, 0.4994, 0.9998], ["Ga", 0.1674, 0.829, 0.9994], ["Ga", 0.9975, 0.9972, 0.0002], ["Ga", 0.1711, 0.337, 0.9983], ["Ga", 0.3332, 0.6624, 0.9987], ["Ga", 0.3301, 0.1639, 0.0064], ["Ga", 0.512, 0.5032, 0.9988], ["Ga", 0.6613, 0.8348, 0.9985], ["Ga", 0.5003, 0.9984, 0.9967], ["Ga", 0.6682, 0.3323, 0.0068], ["Ga", 0.8346, 0.6767, 0.0008], ["Ga", 0.8442, 0.1707, 0.9968], ["N", 0.1639, 0.6634, 0.0121], ["N", 0.3334, 0.9979, 0.0119], ["N", 0.1644, 0.1663, 0.0127], ["N", 0.3413, 0.499, 0.0121], ["N", 0.4949, 0.8335, 0.0125], ["N", 0.4988, 0.3297, 0.0136], ["N", 0.6683, 0.6727, 0.0132], ["N", 0.8332, 0.0, 0.0121], ["N", 0.6706, 0.1654, 0.0114], ["N", 0.8277, 0.5054, 0.0141], ["N", 0.0067, 0.8362, 0.0133], ["N", 0.0038, 0.3379, 0.0122], ["Ga", 0.1668, 0.666, 0.0508], ["Ga", 0.3336, 0.9973, 0.0515], ["Ga", 0.164, 0.167, 0.0518], ["Ga", 0.3344, 0.5002, 0.0505], ["Ga", 0.4992, 0.8326, 0.0506], ["Ga", 0.4999, 0.3349, 0.0529], ["Ga", 0.6667, 0.6683, 0.0512], ["Ga", 0.8324, 0.9995, 0.0506], ["Ga", 0.6675, 0.1635, 0.0511], ["Ga", 0.8348, 0.5028, 0.0525], ["Ga", 0.0013, 0.834, 0.0515], ["Ga", 0.0004, 0.3336, 0.0506], ["N", 0.0, 0.5, 0.0641], ["N", 0.1667, 0.8333, 0.0641], ["N", 0.0, 0.0, 0.0641], ["N", 0.1667, 0.3333, 0.0641], ["N", 0.3333, 0.6667, 0.0641], ["N", 0.3333, 0.1667, 0.0641], ["N", 0.5, 0.5, 0.0641], ["N", 0.6667, 0.8333, 0.0641], ["N", 0.5, 0.0, 0.0641], ["N", 0.6667, 0.3333, 0.0641], ["N", 0.8333, 0.6667, 0.0641], ["N", 0.8333, 0.1667, 0.0641], ["Ga", 0.0, 0.5, 0.1029], ["Ga", 0.1667, 0.8333, 0.1029], ["Ga", 0.0, 0.0, 0.1029], ["Ga", 0.1667, 0.3333, 0.1029], ["Ga", 0.3333, 0.6667, 0.1029], ["Ga", 0.3333, 0.1667, 0.1029], ["Ga", 0.5, 0.5, 0.1029], ["Ga", 0.6667, 0.8333, 0.1029], ["Ga", 0.5, 0.0, 0.1029], ["Ga", 0.6667, 0.3333, 0.1029], ["Ga", 0.8333, 0.6667, 0.1029], ["Ga", 0.8333, 0.1667, 0.1029], ["N", 0.1667, 0.6667, 0.1156], ["N", 0.3333, 1.0, 0.1156], ["N", 0.1667, 0.1667, 0.1156], ["N", 0.3333, 0.5, 0.1156], ["N", 0.5, 0.8333, 0.1156], ["N", 0.5, 0.3333, 0.1156], ["N", 0.6667, 0.6667, 0.1156], ["N", 0.8333, 1.0, 0.1156], ["N", 0.6667, 0.1667, 0.1156], ["N", 0.8333, 0.5, 0.1156], ["N", 0.0, 0.8333, 0.1156], ["N", 1.0, 0.3333, 0.1156], ["Ga", 0.1667, 0.6667, 0.1544], ["Ga", 0.3333, 1.0, 0.1544], ["Ga", 0.1667, 0.1667, 0.1544], ["Ga", 0.3333, 0.5, 0.1544], ["Ga", 0.5, 0.8333, 0.1544], ["Ga", 0.5, 0.3333, 0.1544], ["Ga", 0.6667, 0.6667, 0.1544], ["Ga", 0.8333, 1.0, 0.1544], ["Ga", 0.6667, 0.1667, 0.1544], ["Ga", 0.8333, 0.5, 0.1544], ["Ga", 0.0, 0.8333, 0.1544], ["Ga", 1.0, 0.3333, 0.1544], ["N", 0.0, 0.5, 0.1671], ["N", 0.1667, 0.8333, 0.1671], ["N", 0.0, 0.0, 0.1671], ["N", 0.1667, 0.3333, 0.1671], ["N", 0.3333, 0.6667, 0.1671], ["N", 0.3333, 0.1667, 0.1671], ["N", 0.5, 0.5, 0.1671], ["N", 0.6667, 0.8333, 0.1671], ["N", 0.5, 0.0, 0.1671], ["N", 0.6667, 0.3333, 0.1671], ["N", 0.8333, 0.6667, 0.1671], ["N", 0.8333, 0.1667, 0.1671], ["Ga", 0.0, 0.5, 0.2059], ["Ga", 0.1667, 0.8333, 0.2059], ["Ga", 0.0, 0.0, 0.2059], ["Ga", 0.1667, 0.3333, 0.2059], ["Ga", 0.3333, 0.6667, 0.2059], ["Ga", 0.3333, 0.1667, 0.2059], ["Ga", 0.5, 0.5, 0.2059], ["Ga", 0.6667, 0.8333, 0.2059], ["Ga", 0.5, 0.0, 0.2059], ["Ga", 0.6667, 0.3333, 0.2059], ["Ga", 0.8333, 0.6667, 0.2059], ["Ga", 0.8333, 0.1667, 0.2059], ["N", 0.1667, 0.6667, 0.2185], ["N", 0.3333, 1.0, 0.2185], ["N", 0.1667, 0.1667, 0.2185], ["N", 0.3333, 0.5, 0.2185], ["N", 0.5, 0.8333, 0.2185], ["N", 0.5, 0.3333, 0.2185], ["N", 0.6667, 0.6667, 0.2185], ["N", 0.8333, 1.0, 0.2185], ["N", 0.6667, 0.1667, 0.2185], ["N", 0.8333, 0.5, 0.2185], ["N", 0.0, 0.8333, 0.2185], ["N", 1.0, 0.3333, 0.2185], ["H", 0.3333, 1.0, 0.2387], ["H", 0.1667, 0.1667, 0.2387], ["H", 0.3333, 0.5, 0.2387], ["H", 0.5, 0.8333, 0.2387], ["H", 0.6667, 0.6667, 0.2387], ["H", 0.6667, 0.1667, 0.2387], ["H", 0.8333, 0.5, 0.2387], ["H", 0.0, 0.8333, 0.2387], ["H", 1.0, 0.3333, 0.2387], ["O", 0.6559, 0.8236, 0.5946], ["Ta", 0.548, 0.7138, 0.6658], ["O", 0.7069, 0.3814, 0.9037], ["O", 0.3802, 0.7387, 0.7599], ["O", 0.8667, 0.1716, 0.9615], ["O", 0.9512, 0.091, 0.7934], ["Ca", 0.3469, 0.8205, 0.6155], ["O", 0.5019, 0.4939, 0.5926], ["O", 0.2635, 0.3294, 0.9104], ["O", 0.4926, 0.0023, 0.9612], ["Ca", 0.8408, 0.3077, 0.8823], ["O", 0.5415, 0.8917, 0.9003], ["Ca", 0.6914, 0.7103, 0.8287], ["O", 0.1064, 0.4135, 0.7419], ["O", 0.548, 0.2843, 0.7668], ["Ca", 0.9921, 0.6621, 0.7898], ["Ca", 0.6915, 0.6564, 0.6114], ["O", 0.5037, 0.0254, 0.5942], ["Ca", 0.254, 0.1477, 0.8849], ["Ca", 0.4561, 0.8356, 0.8005], ["Ca", 0.3609, 0.7365, 0.8699], ["O", 0.0221, 0.1057, 0.6528], ["O", 0.0365, 0.4525, 0.8625], ["O", 0.9588, 0.5134, 0.6984], ["O", 0.5798, 0.5622, 0.9096], ["O", 0.1731, 0.8099, 0.6432], ["O", 0.3936, 0.7006, 0.6482], ["O", 0.8236, 0.7161, 0.7009], ["O", 0.2523, 0.6649, 0.7088], ["Ca", 0.7888, 0.5404, 0.7301], ["Ta", 0.2763, 0.7836, 0.7368], ["O", 0.6368, 0.8337, 0.9632], ["O", 0.8406, 0.1878, 0.5944], ["O", 0.8039, 0.9524, 0.911], ["Ta", 0.2161, 0.9372, 0.8326], ["O", 0.004, 0.323, 0.9095], ["Ca", 0.0933, 0.4659, 0.945], ["Ca", 0.7171, 0.7498, 0.9347], ["Ca", 0.767, 0.5013, 0.9443], ["O", 0.2681, 0.3454, 0.6967], ["O", 0.8581, 0.714, 0.965], ["O", 0.8887, 0.7525, 0.6411], ["Ca", 0.0091, 0.3893, 0.6104], ["O", 0.1165, 0.983, 0.916], ["Ta", 0.7755, 0.9995, 0.7777], ["O", 0.1689, 0.824, 0.9609], ["O", 0.3788, 0.9688, 0.7264], ["O", 0.6708, 0.8204, 0.7913], ["Ca", 0.0291, 0.1522, 0.9341], ["Ca", 0.3533, 0.5286, 0.7309], ["O", 0.8732, 0.6595, 0.5904], ["Ca", 0.9881, 0.0981, 0.8375], ["Ta", 0.1384, 0.287, 0.6685], ["Ca", 0.1654, 0.1401, 0.6147], ["O", 0.6349, 0.3778, 0.6996], ["O", 0.8035, 0.9954, 0.742], ["Ca", 0.3864, 0.4904, 0.9409], ["O", 0.971, 0.4608, 0.8071], ["Ca", 0.7016, 0.7766, 0.7278], ["O", 0.2149, 0.105, 0.8369], ["O", 0.274, 0.6256, 0.5925], ["Ca", 0.8183, 0.0046, 0.6171], ["Ta", 0.1761, 0.4026, 0.8881], ["O", 0.1015, 0.7317, 0.7514], ["Ca", 0.56, 0.1881, 0.728], ["Ta", 0.9631, 0.3722, 0.7182], ["Ta", 0.0147, 0.7259, 0.6198], ["Ta", 0.7053, 0.9294, 0.877], ["Ca", 0.1293, 0.2774, 0.7725], ["O", 0.2327, 0.8901, 0.8675], ["O", 0.5404, 0.4972, 0.8104], ["O", 0.2906, 0.5074, 0.8573], ["Ta", 0.1226, 0.4911, 0.8288], ["O", 0.7493, 0.5891, 0.861], ["O", 0.5183, 0.6961, 0.7015], ["O", 0.2573, 0.5843, 0.9084], ["O", 0.7771, 0.1054, 0.8629], ["Ta", 0.0337, 0.8501, 0.9429], ["O", 0.4622, 0.3272, 0.8685], ["Ca", 0.6803, 0.0236, 0.9395], ["O", 0.7114, 0.8763, 0.6574], ["O", 0.1191, 0.2324, 0.8686], ["Ta", 0.5477, 0.4504, 0.7743], ["O", 0.1542, 0.353, 0.8139], ["O", 0.9814, 0.9804, 0.5938], ["O", 0.3516, 0.9589, 0.8094], ["O", 0.1586, 0.3203, 0.5939], ["O", 0.6704, 0.0814, 0.7863], ["O", 0.592, 0.5686, 0.7444], ["O", 0.3548, 0.1727, 0.5912], ["O", 0.1282, 0.4276, 0.6499], ["Ta", 0.6209, 0.4644, 0.8849], ["O", 0.9651, 0.5485, 0.632], ["Ca", 0.3425, 0.3574, 0.8333], ["O", 0.3093, 0.6345, 0.9633], ["Ca", 0.3623, 0.809, 0.9366], ["O", 0.5615, 0.4903, 0.9649], ["O", 0.029, 0.8071, 0.8247], ["O", 0.8432, 0.8894, 0.8594], ["O", 0.9747, 0.2523, 0.6937], ["O", 0.5155, 0.2172, 0.6421], ["Ca", 0.9159, 0.8963, 0.6739], ["Ca", 0.1596, 0.6317, 0.6687], ["Ca", 0.7971, 0.545, 0.6715], ["O", 0.5703, 0.5664, 0.6528], ["O", 0.9154, 0.7094, 0.9177], ["O", 0.1811, 0.332, 0.9627], ["O", 0.7689, 0.5339, 0.7765], ["O", 0.2847, 0.3041, 0.6453], ["O", 0.932, 0.4854, 0.9657], ["Ca", 0.457, 0.342, 0.6738], ["O", 0.8031, 0.3074, 0.7391], ["O", 0.2494, 0.6803, 0.8244], ["Ta", 0.5192, 0.196, 0.6068], ["O", 0.0154, 0.9869, 0.9638], ["Ca", 0.9602, 0.7815, 0.8743], ["Ca", 0.3393, 0.4941, 0.6177], ["Ca", 0.754, 0.3181, 0.7845], ["O", 0.3539, 0.3843, 0.7671], ["O", 0.6731, 0.3422, 0.5908], ["O", 0.1621, 0.8209, 0.5921], ["O", 0.5712, 0.802, 0.8511]]}, "definitions": "The barrier for holes is the channel's valence edge less the insulator's, and that for electrons is the insulator's conduction edge less the channel's. By our own rule, the glass's valence edge passes over one filled level for every 20 anions, which in oxides usually puts it 0.2 to 0.7 eV under the highest, and with nitrogen can put it further. Its conduction edge passes over up to as many empty levels that are spread over fewer than ten atoms.", "run_times": ["r²SCAN and HSE06 on the channel's crystal (4 atoms): 11 s on 16 vCPUs (Intel Xeon).", "melt, quench and vibrations of the glass with PET-MAD, 6 runs (98 atoms): 1,698 to 3,308 s each on 4 vCPUs (AMD EPYC).", "r²SCAN relaxation of the glass in the DFT code, 6 runs (98 atoms): 259 to 681 s each on 16 vCPUs (Intel Xeon).", "levels of the glass in the DFT code, once with HSE06 and twice with dielectric-dependent PBE0, 6 runs (98 atoms): 343 to 1,263 s each on 16 vCPUs (Intel Xeon).", "melt and quench of the insulator on the channel with PET-MAD, 10 runs (290 atoms): 857 to 1,846 s each on 16 vCPUs (AMD EPYC, Intel Xeon).", "r²SCAN relaxation of the stack in the DFT code, 10 runs (380 atoms): 488 to 1,270 s each on 16 vCPUs (Intel Xeon)."]}